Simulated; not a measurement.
{"formula": "CsSnI3", "space_group": "Pnma", "property": "relaxed structure and ground state", "method": {"name": "revPBE", "program": "dft", "in_general": "The crystal is relaxed with density functional theory in a plane-wave PAW code, using revPBE, a GGA functional, with spin. DFT starts from a learned potential's guess (PET-MAD or PET-OMat) where that lies near the starting structure, and from the starting structure too where the guess goes far. A few collinear magnetic orders are tried wherever a moment survives, and the relaxation keeps the starting symmetry unless such an order lowers it. All this is at 0 K, for perfectly ordered crystals, without zero-point energy, spin–orbit coupling, a Hubbard U or long-range dispersion forces.", "caveats": ["Spin–orbit coupling, which is left out, may narrow this gap. In our tests on 207 iodides, pooled over methods from PBE and r²SCAN to hybrids and G₀W₀, it took 0.2 eV off the gap in the median, and up to 0.5.", "Two forms have this group. This is the yellow one, and the black perovskite is calculated apart."]}, "values": {"volume_Å3_per_atom": 52.31, "density_g_per_cm3": 4.01, "formation_energy_eV_per_atom": -0.955, "band_gap_eV": 2.22, "least_direct_gap_eV": 2.34, "magnetic_order": "none"}, "structure": {"cell": {"a": 11.584, "b": 4.914, "c": 18.377}, "sites": [["Cs", "4c", 0.0579, 0.25, 0.1725], ["Sn", "4c", 0.338, 0.25, 0.9416], ["I", "4c", 0.2227, 0.25, 0.792], ["I", "4c", 0.3263, 0.25, 0.503], ["I", "4c", 0.4906, 0.25, 0.1061]], "relaxed_in": "revPBE", "starting_structure": "a measured one from the Crystallography Open Database", "before_relaxation": {"space_group": "Pnma", "cell": {"a": 10.349, "b": 4.763, "c": 17.684}, "sites": [["Cs", "4c", 0.0862, 0.25, 0.1696], ["Sn", "4c", 0.343, 0.25, 0.937], ["I", "4c", 0.204, 0.25, 0.7913], ["I", "4c", 0.3334, 0.25, 0.4993], ["I", "4c", 0.4694, 0.25, 0.1182]]}}, "measured": ["Measured at 300 K: a = 10.349 Å, b = 4.763 Å and c = 17.684 Å (Chung et al., Journal of the American Chemical Society, 2012; COD 4117956). The relaxed volume is 20.0% larger. In the measured cell, the relaxed fractional coordinates put the farthest atom 0.31 Å from its measured place. One Cs atom's 2 nearest Cs in the measured crystal lie at a mean of 4.76 Å, and in the relaxed one the same atoms lie at a mean of 4.91 Å. One Sn atom's 6 nearest I in the measured crystal lie at a mean of 3.21 Å, and in the relaxed one the same atoms lie at a mean of 3.29 Å. Either the calculation or the measurement may be at fault, since published coordinates are often much less sure than the cell."], "notes_on_the_results": {"notes": ["Relaxed CsSnI₃: space group Pnma, 20 atoms in the primitive cell, 52.31 Å³ per atom, 4.01 g/cm³", "Neighbours: Cs has 8 I at 4.13 to 4.19 Å. Sn has 6 I at 3.06 to 3.50 Å [SnI₆ octahedron, uneven bonds, angles 83 to 97°]. I1 has 1 Sn at 3.06 Å and 4 Cs (2 at 4.13 and 2 at 4.16 Å). I2 has 2 Sn at 3.31 Å (96° apart) and 3 Cs at 4.19 Å. I3 has 3 Sn (2 at 3.28 and 1 at 3.50 Å) and 1 Cs at 4.14 Å.", "Formation energy: −0.955 eV per atom, from bcc Cs (space group Im-3m), grey Sn (space group Fd-3m) and solid I₂ (space group Cmce).", "Magnetism: no moments survive from a start with parallel spins.", "Band gap (revPBE): 2.22 eV, indirect, from a point near k = (0, 0.29, 0) to the zone-boundary point k = (0.5, 0, 0.5). The least direct gap is 2.34 eV, at a point near k = (0.4, 0, 0). Spin–orbit coupling, which is left out, may narrow this gap. In our tests on 207 iodides, pooled over methods from PBE and r²SCAN to hybrids and G₀W₀, it took 0.2 eV off the gap in the median, and up to 0.5. Here k is in the reciprocal axes of the conventional cell."]}, "run_times": {"this_calculation": ["revPBE single point (20 atoms, 12 k-points, spin-polarised): 73 s on 4 vCPUs (Intel Xeon).", "revPBE relaxation, 2 runs (20 atoms, 12 k-points): 48 s (2 steps) and 2.4 min (10 steps) on 4 vCPUs (Intel Xeon).", "revPBE relaxation (20 atoms, 42 k-points, 2 steps): 11 s on 16 vCPUs (AMD EPYC).", "revPBE single point with band energies, 2 runs (20 atoms, 12 k-points): 30 s (bands at 30 k-points) and 96 s (bands at 35 k-points) on 16 vCPUs (Intel Xeon).", "revPBE single point with band energies (20 atoms, 12 k-points, bands at 16 k-points): 51 s on 4 vCPUs (Intel Xeon).", "Together these used 58 vCPU-minutes."]}}